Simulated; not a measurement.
{"material": "amorphous Ge₃₈Sb₂₆Se₃₆", "family": "infrared chalcogenide glasses", "design": {"base": "Ge", "second": "Sb", "second_percent": 26, "third": "Se", "third_percent": 36, "fourth": null, "fourth_percent": 0}, "nominal_atomic_percent": {"Ge": 38.0, "Sb": 26.0, "Se": 36.0}, "method": "One cell of this glass, which learned potentials quenched from the melt and DFT then relaxed. One cell's values scatter about the glass's. The melts were cooled under a load, which was chosen to bring six trial glasses near their measured densities. So fast a quench leaves more disorder than a real glass has, and the composition may really crystallise or unmix. VASP then calculated the cells in r²SCAN+rVV10 at one k-point, without spin. A cell counts as relaxed if no force is over 0.15 eV/Å. A learned potential proposes how the ions follow a strain or a field, and directions in which it slides are pinned. That can leave one cell's modulus a fifth too high. The moduli are Voigt's averages, an upper bound. Neighbours are counted within 0.4 Å of the sum of their covalent radii but not across four-membered rings, and their means are over the atoms. The mean bond length averages each kind of bond's median. The formation energy is from the elements' crystals and molecules, whose runs had their own cutoff and k-meshes, with no correction. The electrons' responses are plain r²SCAN's. The spectrum is of independent electrons on a finer mesh, with the empty bands raised by HSE06's shift. Tauc's line is fitted where α is 100,000 to 400,000 per cm. The index is at 1550 nm, from that spectrum alone. The index leaves out the defects' absorption, below the Tauc gap or under 0.25 eV in r²SCAN. A nearly gapless cell's index can be a fifth from the others'.", "check_against_measurements": {"summary": "Against measurements on chalcogenide films and glasses, this method's mean error, and its root-mean-square error in a change, were: density 3% low and 4% (32 cases, and 1 with no value); Young's modulus 14% low and 20% (32 cases); index 7% high and 11% (18 cases); dielectric constant κ 4% high and 24% (8 cases, and 2 with no value); Tauc gap 22% low and 29% (27 cases). Over amorphous materials of all sorts, they were 1% high and 2% for 50 bond lengths, and 1% high and 13% for 53 coordination numbers. Between like materials the Tauc gap did no better than predicting no change. There were too few cases to judge dielectric constant κ. No formation energy or thermal conductivity was compared.", "properties": {"density": {"bar": "met", "least_change_taken_as_resolved": "10%"}, "Young's modulus": {"bar": "missed, with an error in a change of 20%, against a bar of 13% and 44% for predicting no change", "least_change_taken_as_resolved": "22%"}, "refractive index": {"bar": "missed, with an error in a change of 11%, against a bar of 3.5% and 22% for predicting no change", "least_change_taken_as_resolved": "13%"}, "mean bond length": {"bar": "missed, with an error in a change of 2.7% among films, against a bar of 2% and 22% for predicting no change", "least_change_taken_as_resolved": "4%"}, "mean coordination number": {"bar": "missed, with an error in a change of 13% (15% among films), against a bar of 10% and 69% for predicting no change", "least_change_taken_as_resolved": "17%"}}, "failed": {"Tauc gap, between like materials": "an error in a change of 29%, against a bar of 9% and 24% for predicting no change"}}, "atoms_in_the_cell": {"Ge": 38, "Sb": 26, "Se": 36}, "density_g_per_cm3": 5.191, "youngs_modulus_gpa": 30.911, "mean_coordination": 3.1, "mean_bond_length_angstrom": 2.581, "formation_energy_ev_per_atom": -0.033, "bulk_modulus_gpa": 22.791, "shear_modulus_gpa": 12.132, "failures": [], "structure_from_the_learned_potential": {"cubic_cell_side_angstrom": 14.091, "positions_angstrom": {"Ge": [[9.672, 11.227, 6.083], [7.766, 7.374, 0.932], [12.532, 10.292, 9.108], [2.156, 11.283, 8.469], [7.15, 11.78, 2.163], [0.725, 1.154, 12.311], [2.542, 5.069, 12.044], [6.419, 0.198, 2.005], [4.083, 10.403, 7.09], [8.154, 13.988, 12.709], [9.785, 8.202, 3.816], [9.952, 13.217, 9.833], [1.381, 1.665, 9.943], [4.551, 11.185, 11.153], [1.705, 1.19, 4.182], [3.65, 2.734, 9.532], [2.479, 4.224, 1.906], [11.473, 12.532, 11.856], [13.471, 7.689, 3.845], [12.887, 1.891, 6.929], [8.964, 0.41, 7.872], [5.009, 11.969, 13.46], [9.211, 6.335, 11.584], [14.067, 6.705, 0.199], [2.714, 0.488, 6.442], [13.883, 12.202, 5.743], [10.759, 7.449, 7.266], [7.195, 2.615, 5.487], [9.474, 3.541, 13.88], [8.152, 9.353, 5.295], [11.768, 8.002, 9.442], [4.251, 8.055, 9.969], [11.713, 8.624, 5.272], [6.26, 10.187, 3.899], [9.736, 13.795, 0.676], [2.217, 6.554, 1.112], [1.36, 13.707, 8.41], [1.261, 2.884, 0.07]], "Sb": [[3.862, 11.195, 4.582], [5.117, 13.539, 5.888], [6.764, 6.75, 12.543], [12.418, 0.224, 0.835], [2.709, 8.518, 2.84], [10.477, 8.262, 1.212], [4.949, 5.91, 4.393], [7.405, 5.309, 5.703], [6.106, 11.838, 8.066], [1.616, 7.03, 5.065], [8.026, 7.661, 7.418], [5.621, 0.521, 13.523], [6.819, 3.965, 13.163], [9.651, 1.995, 4.614], [1.395, 3.921, 4.289], [12.596, 10.214, 0.615], [12.238, 6.116, 2.012], [1.427, 12.562, 1.068], [0.139, 5.189, 8.031], [5.156, 4.182, 2.03], [9.683, 5.441, 4.027], [5.176, 1.845, 3.812], [7.422, 3.262, 10.371], [12.759, 3.028, 3.793], [5.597, 7.985, 2.549], [6.536, 1.538, 7.835]], "Se": [[10.878, 5.231, 12.819], [8.528, 1.384, 1.959], [13.739, 8.662, 12.972], [9.268, 1.637, 11.348], [13.053, 13.577, 7.703], [8.844, 13.423, 5.652], [13.476, 11.629, 10.792], [3.441, 3.041, 12.793], [13.448, 0.43, 3.986], [2.733, 5.103, 9.68], [10.134, 8.485, 11.064], [10.217, 10.995, 8.451], [11.927, 5.454, 6.566], [3.122, 2.779, 7.064], [8.062, 12.298, 11.04], [4.529, 13.113, 9.735], [12.375, 0.816, 12.319], [0.203, 4.783, 12.71], [6.921, 10.697, 0.021], [2.474, 10.011, 10.564], [2.695, 0.56, 2.027], [8.372, 5.082, 1.755], [3.41, 6.975, 13.143], [13.729, 6.799, 9.999], [4.163, 8.08, 7.482], [9.019, 5.105, 9.507], [9.559, 11.89, 2.135], [6.165, 9.662, 10.317], [0.186, 10.121, 7.419], [10.403, 2.319, 7.3], [0.013, 9.789, 2.722], [3.48, 10.976, 0.925], [12.466, 2.813, 1.181], [13.408, 2.86, 9.273], [11.753, 11.091, 4.85], [1.847, 13.185, 12.663]]}}, "structure_relaxed_by_dft": {"cubic_cell_side_angstrom": 14.103, "positions_angstrom": {"Ge": [[9.705, 11.225, 6.18], [7.67, 7.52, 0.799], [12.602, 10.32, 9.1], [2.096, 11.177, 8.519], [7.071, 11.796, 2.175], [0.708, 1.201, 12.324], [2.543, 5.078, 12.078], [6.291, 0.189, 1.934], [4.034, 10.328, 7.152], [8.194, 13.905, 12.802], [9.729, 8.245, 3.737], [10.001, 13.395, 9.891], [1.259, 1.641, 9.904], [4.628, 11.149, 11.082], [0.956, 1.223, 4.102], [3.557, 2.682, 9.595], [2.534, 4.375, 1.951], [11.524, 12.461, 11.866], [13.505, 7.844, 3.77], [12.899, 1.817, 6.809], [8.894, 0.478, 7.873], [5.069, 11.937, 13.376], [9.291, 6.334, 11.606], [0.047, 6.766, 0.181], [2.578, 0.517, 6.348], [13.916, 12.262, 5.533], [10.768, 7.558, 7.285], [7.119, 2.471, 5.243], [9.551, 3.622, 14.095], [8.163, 9.458, 5.269], [11.736, 8.096, 9.497], [4.385, 7.981, 10.003], [11.662, 8.602, 5.203], [6.189, 10.253, 3.974], [9.76, 13.788, 0.78], [2.306, 6.646, 1.045], [1.396, 13.685, 8.401], [1.326, 2.809, 0.211]], "Sb": [[3.714, 11.101, 4.657], [5.038, 13.546, 5.859], [6.788, 6.578, 12.441], [12.54, 0.124, 1.163], [2.824, 8.617, 2.783], [10.484, 8.068, 1.133], [5.095, 5.749, 4.529], [7.562, 5.278, 5.888], [6.081, 11.842, 7.974], [1.639, 7.352, 5.095], [8.046, 7.797, 7.415], [5.613, 0.466, 13.44], [6.968, 3.823, 13.059], [9.574, 2.051, 4.451], [1.751, 4.548, 4.495], [12.384, 10.206, 0.539], [12.409, 6.068, 2.071], [1.398, 12.547, 0.703], [14.101, 5.247, 8.088], [5.212, 4.21, 2.017], [9.713, 5.544, 4.005], [4.993, 1.827, 3.695], [7.744, 3.137, 10.366], [13.243, 3.429, 3.978], [5.62, 7.915, 2.746], [6.352, 1.621, 7.643]], "Se": [[10.931, 5.243, 12.918], [8.395, 1.402, 1.859], [13.777, 8.754, 12.996], [9.506, 1.533, 11.579], [13.13, 13.517, 7.638], [8.742, 13.313, 5.778], [13.553, 11.665, 10.776], [3.496, 3.107, 12.927], [12.901, 14.082, 4.057], [2.676, 5.063, 9.705], [10.087, 8.549, 11.134], [10.201, 11.01, 8.521], [11.8, 5.464, 6.652], [3.43, 2.701, 7.087], [8.141, 12.305, 11.046], [4.595, 13.137, 9.721], [12.45, 0.63, 12.527], [0.24, 4.793, 12.783], [6.979, 10.699, 0.011], [2.587, 9.891, 10.61], [2.261, 0.615, 1.878], [8.344, 5.246, 1.754], [3.41, 7.077, 13.045], [13.502, 6.676, 10.152], [4.279, 8.002, 7.511], [9.296, 5.062, 9.555], [9.462, 11.919, 2.294], [6.278, 9.616, 10.34], [0.242, 9.895, 7.507], [10.393, 2.29, 7.125], [13.949, 9.976, 2.631], [3.533, 11.008, 0.829], [12.7, 2.716, 1.395], [13.329, 2.88, 9.193], [11.726, 11.031, 4.895], [2.067, 13.324, 12.429]]}}, "run_times": ["melt and quench on a learned NEP in LAMMPS, and an anneal on PET-MAD-S 1.6, 6 runs (100 atoms): 1,080 to 1,693 s each on 4 vCPUs (AMD EPYC).", "r²SCAN+rVV10 relaxation in VASP, 6 runs (100 atoms): 407 to 1,393 s each on 16 vCPUs (AMD EPYC, Intel Xeon).", "r²SCAN response to a field in VASP, 2 runs (100 atoms): 3,451 to 6,307 s each on 16 vCPUs (AMD EPYC).", "r²SCAN+rVV10 force constants in VASP (100 atoms): 397 s on 16 vCPUs (AMD EPYC).", "r²SCAN+rVV10 elastic constants in VASP, 6 runs (100 atoms): 704 to 1,231 s each on 16 vCPUs (AMD EPYC, Intel Xeon).", "HSE06 levels in VASP, 4 runs (100 atoms): 147 to 278 s each on 16 vCPUs (AMD EPYC, Intel Xeon).", "r²SCAN optical spectrum in VASP, 4 runs (100 atoms): 374 to 662 s each on 16 vCPUs (AMD EPYC, Intel Xeon).", "r²SCAN response to a field in VASP, with no result, 2 runs: 89 to 120 s each on 16 vCPUs (AMD EPYC, Intel Xeon)."]}